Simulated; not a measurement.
{"formula": "GdS", "space_group": "Fm-3m", "property": "band gap", "method": {"name": "HSE06, without phonons or spin–orbit coupling", "program": "dft", "known_error": "In our tests HSE06 left no gap in two magnets that are measured to have one of about 1 eV or more."}, "notes": ["The calculation keeps the crystal's symmetry, so it could miss a gap that needs orbitals or charges to order, or atoms to pair.", "The remaining notes are on the crystal's structure and ground state.", "r²SCAN can choose the wrong magnetic order in a metal."], "caution": "The crystal's structure or ground state is in some doubt; see the notes after the results.", "values": {"band_gap_eV": 0.0}, "structure": {"cell": {"a": 5.59}, "sites": [["Gd", "4a", 0, 0, 0], ["S", "4b", 0.5, 0.5, 0.5]], "relaxed_in": "r²SCAN", "starting_structure": "a calculated one from the Materials Project"}, "ground_state": {"method": "r²SCAN", "program": "dft", "energy_above_hull_meV_per_atom": 0, "band_gap_eV": 0.0, "magnetic_order": "antiferromagnetic"}, "notes_on_the_results": {"notes": ["The remaining notes are on the crystal's structure and ground state.", "In its magnetic order, a distortion strains the crystal by up to 0.2%, which is averaged out in the structure that is given."]}, "run_times": {"this_property": ["HSE06 single point with band energies, 2 runs (4 atoms, 196 k-points, bands at 9 k-points, spin-polarised): 79 s to 2.7 min each on 16 vCPUs (AMD EPYC).", "PBEsol+U single point, 2 runs (4 atoms, 32 k-points, spin-polarised): 7 to 8 s each on 4 vCPUs (Intel Xeon).", "PBEsol+U search for the lowest filling of the orbitals (4 atoms, 32 k-points, spin-polarised, light settings): 3 s on 4 vCPUs (AMD EPYC).", "Together these used 65 vCPU-minutes."]}}